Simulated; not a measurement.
{"title": "A matched pair for the selective deposition of Mo: MoO₂Cl₂, with SiMe₃(NMe₂) as the inhibitor, on TiN(100) and on Al₂O₃", "precursor": "MoO₂Cl₂ [dichlorodioxomolybdenum]", "inhibitor": "SiMe₃(NMe₂) [(dimethylamino)trimethylsilane]", "co-reactant": "H₂ [hydrogen]", "series": ["Selective deposition: each precursor, after SiMe₃(NMe₂) [(dimethylamino)trimethylsilane], on two surfaces. The first is bare TiN(100), and the second is amorphous Al₂O₃ with 7.2 OH per nm²", "Selective deposition: MoO₂Cl₂ [dichlorodioxomolybdenum], after each inhibitor, on two surfaces. The first is bare TiN(100), and the second is amorphous Al₂O₃ with 7.2 OH per nm²"], "method": "Plane-wave PAW DFT, on periodic slabs. Learned potentials quenched any glass and proposed the poses and paths, and r²SCAN+rVV10 refined the lowest, so it gives the structures, bond lengths and charges. The other functionals' energies are single points on those structures, with hybrids only where the slab has a gap. A lower pose or path may exist, and only a few sorts of first reaction were searched. On a layer those were up to three sorts at what is left of the surface, and one attack on the inhibitor.", "known_errors": "Such calculations failed our test of whether they predict a measured selectivity. A kinetic rule, which we fixed beforehand, turned their energies into a call of growth on one surface, on the other, or with no selectivity. It was right for 22 of 50 published cases (44%), where always saying “no selectivity” is right for 25. Of the 25 selective cases it got 6 and had 3 backwards, and it called 9 of the other 25 selective. Where all the functionals agreed it was right for 19 of 38. On 24 further cases it got 11, as does that same guess. This tests the slabs, the energies and that rule together, and says nothing of any one energy's accuracy. The simpler comparisons of rates that are given here weren't tested themselves, and neither they nor the methods' agreement should be read as a forecast of whether or where a film grows. Each surface is one small, ideal patch, which is taken to stay as it is. A rate is that of the most reactive site that was found, however scarce, so a face with few such sites can seem as reactive as one with many. Steps, grain boundaries, dirt, later reactions, the precursor's decomposition in the gas and the growth of nuclei are left out, so a ratio of first steps' rates isn't a film's selectivity. This method's transition states missed our check against measurements: r²SCAN+rVV10 put 18 of 19, mostly of small molecules on silicon and metals, lower against the gas than experiments do, and was off by 0.38 eV on average (76% of their mean size, or 3.7 decades in a rate at 250 °C), and rev-vdW-DF2 by 0.30 eV (59%). A second check judged r²SCAN+rVV10's mean errors by pass marks that we fixed beforehand. Its measurements are mostly of small molecules, and its desorptions mostly of weakly bound ones, near 200 K. The 55 free-energy barriers to desorption from metals were 22% off, mostly too high, which passes, but is no better than guessing one value for all (rev-vdW-DF2 was 30% off, mostly too low, and misses). Without Au and Ag r²SCAN+rVV10's error is 32%, which would miss. The 31 on bare oxides and graphite were 18% off, which passes (rev-vdW-DF2 was 29% off, and misses). The 20 prefactors of desorption were 1.5 decades off, mostly too high, which only just passes, but is no better than guessing one value for all. The 16 free-energy barriers to a first reaction on metals were 26% off, mostly too low, which misses (rev-vdW-DF2 was 26% off, mostly too low, and misses). The 14 free-energy barriers to a layer's decomposition on metals were 51% off, mostly too high, which misses, and is no better than guessing one value for all (rev-vdW-DF2 was 50% off, and misses). The worst was four times too high, in a perfect layer that left its fragments no free site, and 3 more layers gave no value. The 10 chances that a precursor reacts at a collision were 4.2 decades off, too high in 8, which misses, and is no better than guessing one value for all (rev-vdW-DF2 was 4.0 decades off, too high in 8, and misses). About half of those references are our estimates from the dose that saturates a face, whereas the calculation is for its best site. The 12 chances that H₂ or CH₄ reacts at a collision with a metal were 1.6 decades off, too high in 12, which passes (rev-vdW-DF2 was 1.0 decades off, too high in 10, and passes). The 43 full layers' densities were 27% off, which misses. On metals the outcome was right for 42 of 43 molecules that react on heating, and 18 of 27 that leave whole, which misses. Another 5 of its slowest cases hadn't ended. No rate was checked for a precursor of Mo, Ru or Hf, on a native oxide, or for any precursor on a layer. The Al₂O₃ slab isn't in its lowest form. The values here count from the slab as it was prepared, unless they say otherwise.", "definitions": "Energies are electronic ones, in eV, with no zero-point term. A binding energy, a top and a reaction energy count from the surface and the molecule apart, and are negative where they lie lower. A reaction's top is its highest saddle, or what stands in for one, and its products may lie higher still. Its barrier is that top above the whole molecule's bound state, as it's given. No barrier was searched between that state and the gas or a path's start, so the desorption barrier is taken as the binding's size. A reaction's values are those of the site where its path was followed, and its product may lie lower at another. A table of the fastest reaction's rates takes each method's own fastest at each temperature. But on a layer each reaction's way in from the gas was followed too, and gives the top where it's the harder step. A layer's loss counts from the intact layer, with any co-reactant apart. It's that of one of the better-held molecules, so a weaker one may go sooner, and the last ones later. A method that has no value for it is given r²SCAN+rVV10's in the fates. Those and the uptakes are a freshly dosed layer's, before any co-reactant. A star marks what is bound to the surface, and ·H a molecule or ligand that has taken up a hydrogen.", "rates": {"about": "Rates are by transition-state theory, from each named method's energies on r²SCAN+rVV10's structures, with a value for each temperature. The spread is the range of the methods' logarithms. rev-vdW-DF2 and optB88-vdW are close kin, so their agreement shows little. Gases are ideal, with their translation, rigid rotation, symmetry number and spin. Calculated vibrations are r²SCAN+rVV10's harmonic ones, of the whole molecule and of the surface's light atoms that it engages. A small imaginary one counts as real, and any under 50 cm⁻¹ is raised to that. Estimated vibrations come from a rule of ours, which turns a gas's rigid motions into soft vibrations and is fitted to calculated ones, so their prefactors are only typical ones. On 919 calculated states, most of them outside that fit, it misses the free energy's thermal part by 12% on average (about 13-fold in a rate at 280 °C), and by far more with bulky ligands, so it's shifted to match a like calculated state where there is one. Every site is taken to cover 0.2 nm², to match the calculated one, to ignore its neighbours and to trap each molecule that strikes it while it's empty. Desorption follows from that by detailed balance. “At once” marks a constant over kT/h, about 10¹³ s⁻¹, where this theory fails and no spread is given. A reaction's rate is how fast an unreacted site is converted for good, if that were its only reaction. A product can fall back until its by-product leaves, or until a further step uses it up, which is assumed to take a second. Only the time that a site spends unreacted is counted, so a rate can exceed that step's. A layer's group that leaves as a molecule counts as lost only once it's in the gas. An H atom that splits off an arriving molecule on a metal is assumed not to return. The rate includes the wait for a molecule, so it can't exceed the collisions, and methods that all reach that limit may still differ on the barrier. Tunnelling, other conformers and a weakly bound molecule's free gliding are left out, so the spread isn't the whole error. These are single steps on an ideal face, and not rates of growth.", "celsius": [250, 400, 550], "pressures_Pa": {"precursor": 10, "inhibitor": 100, "co-reactant": 100}}, "surfaces": {"TiN(100)": {"is": "bare TiN(100)", "work_function_eV": {"r²SCAN+rVV10": 2.79}}, "Al₂O₃": {"is": "amorphous Al₂O₃ with 7.2 OH per nm²", "note": "This is one patch of 1.1 nm² of one glass, whose sites differ from each other and from other patches'.", "slab's_band_edges_from_the_vacuum_eV": {"r²SCAN+rVV10": {"highest_filled": -6.72, "lowest_empty": -2.14}, "HSE06-D3(BJ)": {"highest_filled": -7.6, "lowest_empty": -1.92}}}}, "precursor_on_the_clean_surfaces": {"TiN(100)": {"cell": "1.16 nm², 104 atoms before the gas, 3×3 k-points and 540 eV", "whole_molecule": {"held_by": "2 bonds between its O and the face's Ti, 1 bond between its Mo and the face's N and 2 bonds between its Cl and the face's Ti", "shortest_distances_Å": {"its O to the face's Ti": 1.91, "its Mo to the face's N": 2.03, "its Cl to the face's Ti": 2.45}, "its_most_stretched_bond": "Mo–Cl, by 13%", "bader_charge_of_the_bound_molecule_e": -1.6, "binding_energy_eV": {"r²SCAN+rVV10": -4.87, "rev-vdW-DF2": -4.16, "optB88-vdW": -4.36, "spread": "0.71 eV (15%)"}, "vibrations": "calculated", "desorption": {"log10_prefactor_per_second_at_400_C": 18.5, "log10_rate_constant_per_second": {"r²SCAN+rVV10": [-27.1, -16.9, -10.5], "rev-vdW-DF2": [-20.3, -11.6, -6.1], "optB88-vdW": [-22.2, -13.1, -7.4], "spread": [6.8, 5.3, 4.4]}}}, "fastest_reaction_by_r²SCAN+rVV10_at_400_C": {"equation": "MoO₂Cl₂ → MoO₂Cl* + Cl*", "doubts": ["Some of these results are doubtful; see the notes after them."], "sort": "scission of its Mo–Cl bond", "lengths_at_its_top_Å": {"Mo–Cl, parting": 4.0}, "bader_charge_of_the_gas's_atoms_at_its_end_e": -1.69, "barrier_eV": {"r²SCAN+rVV10": 0.91, "rev-vdW-DF2": 0.9, "optB88-vdW": 0.88, "spread": "0.03 eV (3%)"}, "top_eV": {"r²SCAN+rVV10": -3.95, "rev-vdW-DF2": -3.25, "optB88-vdW": -3.48, "spread": "0.70 eV (18%)"}, "reaction_energy_eV": {"r²SCAN+rVV10": -4.26, "rev-vdW-DF2": -3.53, "optB88-vdW": -3.77, "spread": "0.73 eV (17%)"}, "vibrations": "calculated", "log10_prefactor_per_second_at_400_C": 12.6, "notes_on_the_results": {"doubts": ["By r²SCAN+rVV10 at 400 °C its product mostly falls back, so its rate rests on the assumed further step, and would be higher if that is quicker."]}}, "log10_rate_of_the_fastest_reaction_per_site_per_second": {"r²SCAN+rVV10": [-5.3, -4.0, -3.2], "rev-vdW-DF2": [-5.5, -4.2, -3.3], "optB88-vdW": [-5.2, -3.9, -3.1], "spread": [0.3, 0.3, 0.2]}}, "Al₂O₃": "It isn't given here."}, "inhibitor_on_the_clean_surfaces": {"TiN(100)": {"cell": "1.16 nm², 104 atoms before the gas, 3×3 k-points and 510 eV", "whole_molecule": {"held_by": "1 bond between its N and the face's Ti", "shortest_distances_Å": {"its N to the face's Ti": 2.53}, "its_most_stretched_bond": "Si–N, by 3%", "bader_charge_of_the_bound_molecule_e": -0.07, "binding_energy_eV": {"r²SCAN+rVV10": -1.21, "rev-vdW-DF2": -0.98, "optB88-vdW": -1.16, "spread": "0.23 eV (19%)"}, "vibrations": "calculated", "desorption": {"log10_prefactor_per_second_at_400_C": 19.1, "log10_rate_constant_per_second": {"r²SCAN+rVV10": [8.7, 11.0, 12.5], "rev-vdW-DF2": [10.9, 12.7, "at once"], "optB88-vdW": [9.2, 11.4, 12.8], "spread": [2.2, 1.7, null]}}}, "fastest_reaction_by_r²SCAN+rVV10_at_400_C": {"equation": "SiMe₃(NMe₂) → C₅H₁₄NSi* + H*, by C–H scission, on the face's metal atoms", "doubts": ["Some of these results are doubtful; see the notes after them."], "sort": "scission of one of its C–H bonds on the face's metal atoms", "lengths_at_its_top_Å": {"C–H, parting": 1.67}, "bader_charge_of_the_gas's_atoms_at_its_end_e": -1.1, "barrier_eV": {"r²SCAN+rVV10": 1.55, "rev-vdW-DF2": 1.55, "optB88-vdW": 1.56, "spread": "0.01 eV (1%)"}, "top_eV": {"r²SCAN+rVV10": 0.33, "rev-vdW-DF2": 0.57, "optB88-vdW": 0.41, "spread": "0.24 eV (73%)"}, "vibrations": "calculated", "log10_prefactor_per_second_at_400_C": 12.4, "notes_on_the_results": {"doubts": ["By r²SCAN+rVV10 at 400 °C its H could return within a second, so its rate holds only if that H is carried off."]}}, "log10_rate_of_the_fastest_reaction_per_site_per_second": {"r²SCAN+rVV10": [-4.5, -3.9, -3.4], "rev-vdW-DF2": [-6.7, -5.6, -4.9], "optB88-vdW": [-5.1, -4.4, -3.9], "spread": [2.2, 1.7, 1.5]}, "other_reactions": [{"equation": "SiMe₃(NMe₂) → C₅H₁₄NSi* + H*, by C–H scission, with the H going to the face's N", "notes_on_the_results": {"doubts": ["At 400 °C its product mostly falls back."]}}, {"equation": "SiMe₃(NMe₂) → SiMe₃* + NMe₂*", "r²SCAN+rVV10": {"top_eV": 0.04}, "notes_on_the_results": {"doubts": ["At 400 °C its product mostly falls back."]}}]}, "Al₂O₃": {"cell": "1.11 nm², 111 atoms before the gas, 1×1 k-points and 540 eV", "whole_molecule": {"held_by": "1 bond between its N and the face's Al", "shortest_distances_Å": {"its N to the face's Al": 2.11}, "its_most_stretched_bond": "Si–N, by 6%", "bader_charge_of_the_bound_molecule_e": 0.01, "binding_energy_eV": {"r²SCAN+rVV10": -1.18, "rev-vdW-DF2": -1.04, "optB88-vdW": -1.27, "HSE06-D3(BJ)": -1.15, "ωB97M-V": -1.3, "spread": "0.26 eV (22%)"}, "vibrations": "calculated", "desorption": {"log10_prefactor_per_second_at_400_C": 19.9, "log10_rate_constant_per_second": {"r²SCAN+rVV10": [10.2, 12.4, "at once"], "rev-vdW-DF2": [11.6, "at once", "at once"], "optB88-vdW": [9.4, 11.7, 13.2], "HSE06-D3(BJ)": [10.5, 12.6, "at once"], "ωB97M-V": [9.1, 11.5, 13.0], "spread": [2.5, null, null]}}}, "fastest_reaction_by_r²SCAN+rVV10_at_400_C": {"equation": "O–H* + SiMe₃(NMe₂) → O–SiMe₃* + HNMe₂", "doubts": ["Some of these results are doubtful; see the notes after them."], "sort": "exchange of its NMe₂ with the face's O–H", "lengths_at_its_top_Å": {"O–H, parting": 1.99, "H–N, forming": 1.04, "Si–O, forming": 2.71}, "barrier_eV": {"r²SCAN+rVV10": 0.79, "rev-vdW-DF2": 0.74, "optB88-vdW": 0.76, "HSE06-D3(BJ)": 0.78, "ωB97M-V": 0.87, "spread": "0.13 eV (16%)"}, "top_eV": {"r²SCAN+rVV10": -0.39, "rev-vdW-DF2": -0.3, "optB88-vdW": -0.51, "HSE06-D3(BJ)": -0.37, "ωB97M-V": -0.43, "spread": "0.21 eV (54%)"}, "reaction_energy_with_the_by_product_in_the_gas_eV": {"r²SCAN+rVV10": -1.04, "rev-vdW-DF2": -0.95, "optB88-vdW": -1.1, "HSE06-D3(BJ)": -1.12, "ωB97M-V": -1.07, "spread": "0.17 eV (16%)"}, "desorption_barrier_of_the_by_product_eV": {"r²SCAN+rVV10": 0.86, "rev-vdW-DF2": 0.82, "optB88-vdW": 0.94, "HSE06-D3(BJ)": 0.86, "ωB97M-V": 0.81, "spread": "0.13 eV (15%)"}, "vibrations": "calculated", "log10_prefactor_per_second_at_400_C": 13.1, "notes_on_the_results": {"doubts": ["Its saddle is very loose, or another motion's."]}}, "log10_rate_of_the_fastest_reaction_per_site_per_second": {"r²SCAN+rVV10": [0.5, 0.0, -0.3], "rev-vdW-DF2": [-0.4, -0.7, -0.9], "optB88-vdW": [1.6, 0.9, 0.4], "HSE06-D3(BJ)": [0.3, -0.2, -0.5], "ωB97M-V": [0.9, 0.3, -0.1], "spread": [2.0, 1.6, 1.3]}, "other_reactions": [{"equation": "SiMe₃(NMe₂) → SiMe₃* + NMe₂*", "notes_on_the_results": {"doubts": ["At 400 °C its product mostly falls back."]}}]}}, "inhibitor_layers": {"TiN(100)": {"form": "a layer of SiC₅H₁₄N from SiMe₃(NMe₂), held by C–Ti and N–Ti bonds (SiMe₃(NMe₂) → SiC₅H₁₄N* + ½ H₂)", "doubts": ["Some of these results are doubtful; see the notes after them."], "molecules_in_the_cell": 4, "molecules_per_nm2": 2.2, "height_Å": 5.5, "bonds_to_the_face": {"C–Ti": {"for_each_molecule": 1.0, "mean_Å": 2.22}, "N–Ti": {"for_each_molecule": 1.0, "mean_Å": 2.41}}, "share_of_the_face_hidden_from_above": 0.92, "widest_opening_from_above_Å": 1.5, "widest_opening_with_one_missing_Å": 5.3, "energy_of_adding_the_first_eV": {"r²SCAN+rVV10": -0.99, "rev-vdW-DF2": -0.67, "optB88-vdW": -0.88, "spread": "0.32 eV (32%)"}, "notes_on_the_results": {"doubts": ["By r²SCAN+rVV10 this form wouldn't be taken up in 100 s at 100 Pa and then stay for a second, between 100 and 300 °C, so the layer may not form.", "The program warned of the cell with 1 molecule (density in vacuum).", "The program warned of the cell with 2 molecules (density in vacuum).", "The program warned of the cell with 3 molecules (density in vacuum).", "The program warned of the cell with 4 molecules (density in vacuum).", "The program warned of the cell with 5 molecules (density in vacuum).", "The program warned of the layer with a hole (density in vacuum)."]}}, "Al₂O₃": {"form": "a layer of SiC₃H₉ from SiMe₃(NMe₂), held by Si–O bonds, in place of some of the face's H (SiMe₃(NMe₂) + H* → SiC₃H₉* + C₂H₇N)", "molecules_in_the_cell": 3, "molecules_per_nm2": 2.7, "height_Å": 3.8, "bonds_to_the_face": {"Si–O": {"for_each_molecule": 1.0, "mean_Å": 1.63}}, "share_of_the_face_hidden_from_above": 0.8, "widest_opening_from_above_Å": 3.7, "widest_opening_with_one_missing_Å": 4.5, "face's_protons_left_in_the_cell": {"O–H": 5}, "energy_of_adding_the_first_eV": {"r²SCAN+rVV10": -1.11, "rev-vdW-DF2": -0.98, "optB88-vdW": -1.13, "HSE06-D3(BJ)": -1.21, "ωB97M-V": -1.12, "spread": "0.23 eV (21%)"}, "loss_by_heat": {"equation": "C₃H₉OSi* + H* → C₃H₁₀OSi", "top_eV": {"r²SCAN+rVV10": 0.56, "rev-vdW-DF2": 0.49, "optB88-vdW": 0.5, "HSE06-D3(BJ)": 0.61, "ωB97M-V": 0.6, "spread": "0.12 eV (21%)"}, "reaction_energy_with_the_by_product_in_the_gas_eV": {"r²SCAN+rVV10": 1.61, "rev-vdW-DF2": 1.56, "optB88-vdW": 1.82, "HSE06-D3(BJ)": 1.65, "ωB97M-V": 1.65, "spread": "0.26 eV (16%)"}, "vibrations": "calculated", "log10_rate_per_molecule_per_second": {"r²SCAN+rVV10": [4.3, 7.5, 9.4], "rev-vdW-DF2": [4.7, 7.9, 9.7], "optB88-vdW": [2.3, 6.0, 8.3], "HSE06-D3(BJ)": [3.9, 7.2, 9.1], "ωB97M-V": [3.8, 7.2, 9.2], "spread": [2.4, 1.9, 1.4]}}, "loss_by_H₂": {"equation": "C₃H₉OSi* + H₂ → C₃H₁₀OSi + H*", "top_eV": {"r²SCAN+rVV10": 1.91, "rev-vdW-DF2": 1.88, "optB88-vdW": 1.98, "HSE06-D3(BJ)": 1.87, "ωB97M-V": 2.05, "spread": "0.18 eV (9%)"}, "reaction_energy_with_the_by_product_in_the_gas_eV": {"r²SCAN+rVV10": 2.01, "rev-vdW-DF2": 1.84, "optB88-vdW": 2.13, "HSE06-D3(BJ)": 1.99, "ωB97M-V": 2.03, "spread": "0.29 eV (14%)"}, "vibrations": "calculated", "log10_rate_per_molecule_per_second": {"r²SCAN+rVV10": [-15.1, -11.0, -8.3], "rev-vdW-DF2": [-14.9, -10.7, -8.1], "optB88-vdW": [-15.8, -11.5, -8.7], "HSE06-D3(BJ)": [-14.8, -10.7, -8.1], "ωB97M-V": [-16.5, -12.0, -9.2], "spread": [1.7, 1.3, 1.1]}}}}, "precursor_on_a_full_layer": {"TiN(100)": "It wasn't calculated, since this layer isn't shown to stay at any of these temperatures, by any of the methods.", "Al₂O₃": {"note": "These take the layer as given, though r²SCAN+rVV10 doesn't show it to stay at 250 or 400 or 550 °C.", "cell": "1.11 nm², with 147 atoms in the slab and its layer, 1×1 k-points and a cutoff of 540 eV", "whole_molecule": {"held_by": "hydrogen bonding of its O to the face's H", "shortest_distances_Å": {"its O to the face's H": 1.8}, "height_of_its_Mo_above_the_undisturbed_layer's_highest_heavy_atom_Å": -1.1, "bader_charge_of_the_bound_molecule_e": -0.02, "binding_energy_eV": {"r²SCAN+rVV10": -0.65, "rev-vdW-DF2": -0.51, "optB88-vdW": -0.78, "HSE06-D3(BJ)": -0.85, "ωB97M-V": -0.69, "spread": "0.34 eV (52%)"}, "vibrations": "estimated", "desorption": {"log10_prefactor_per_second_at_400_C": 16.4, "log10_rate_constant_per_second": {"r²SCAN+rVV10": [11.5, 12.7, "at once"], "rev-vdW-DF2": [12.9, "at once", "at once"], "optB88-vdW": [10.3, 11.7, 12.5], "HSE06-D3(BJ)": [9.6, 11.2, 12.1], "ωB97M-V": [11.1, 12.3, 13.0], "spread": [3.3, null, null]}}}, "fastest_reaction_by_r²SCAN+rVV10_at_400_C": {"equation": "O–H* + MoO₂Cl₂ → O–MoO₂Cl* + HCl", "doubts": ["Some of these results are doubtful; see the notes after them."], "sort": "exchange of its Cl with the face's O–H", "lengths_at_its_top_Å": {"O–H, parting": 1.31, "H–Cl, forming": 1.5, "Mo–O, forming": 1.88}, "barrier_eV": {"r²SCAN+rVV10": 0.89, "rev-vdW-DF2": 0.89, "optB88-vdW": 0.86, "HSE06-D3(BJ)": 1.02, "ωB97M-V": 0.93, "spread": "0.16 eV (18%)"}, "top_eV": {"r²SCAN+rVV10": 0.24, "rev-vdW-DF2": 0.38, "optB88-vdW": 0.08, "HSE06-D3(BJ)": 0.17, "ωB97M-V": 0.23, "spread": "0.30 eV (125%)"}, "reaction_energy_with_the_by_product_in_the_gas_eV": {"r²SCAN+rVV10": 0.15, "rev-vdW-DF2": 0.19, "optB88-vdW": -0.06, "HSE06-D3(BJ)": -0.04, "ωB97M-V": 0.0, "spread": "0.25 eV (167%)"}, "desorption_barrier_of_the_by_product_eV": "The products lie under 0.1 eV higher apart than where the path ended, which may be a strained state.", "vibrations": "calculated and estimated", "log10_prefactor_per_second_at_400_C": 11.8, "notes_on_the_results": {"doubts": ["Other bonds changed too, or an inhibitor was pushed up, and the energies include that."]}}, "log10_rate_of_the_fastest_reaction_per_site_per_second": {"r²SCAN+rVV10": [-2.6, -2.2, -1.9], "rev-vdW-DF2": [-3.9, -3.2, -2.7], "optB88-vdW": [-1.0, -1.0, -0.9], "HSE06-D3(BJ)": [-1.9, -1.7, -1.5], "ωB97M-V": [-2.5, -2.1, -1.9], "spread": [2.9, 2.2, 1.8]}, "other_reactions": [{"equation": "O–[C₃H₉Si]* + MoO₂Cl₂ → O–MoOCl₂(O[C₃H₉Si])*, where the inhibitor's group is in square brackets", "r²SCAN+rVV10": {"reaction_energy_eV": -1.3}}]}}, "precursor_on_a_layer_with_one_molecule_missing": {"TiN(100)": "It wasn't calculated, since this layer isn't shown to stay at any of these temperatures, by any of the methods.", "Al₂O₃": {"note": "These take the layer as given, though r²SCAN+rVV10 doesn't show it to stay at 250 or 400 or 550 °C.", "cell": "1.11 nm², with 135 atoms in the slab and its layer, 1×1 k-points and a cutoff of 540 eV", "whole_molecule": {"held_by": "bonding of its Mo to the face's O, hydrogen bonding of its O to the face's H and hydrogen bonding of its Cl to the face's H", "shortest_distances_Å": {"its Cl to the face's H": 2.36, "its O to the face's H": 1.72, "its Mo to the face's O": 2.13}, "height_of_its_Mo_above_the_undisturbed_layer's_highest_heavy_atom_Å": -1.7, "bader_charge_of_the_bound_molecule_e": -0.16, "binding_energy_eV": {"r²SCAN+rVV10": -1.44, "rev-vdW-DF2": -1.25, "optB88-vdW": -1.49, "HSE06-D3(BJ)": -1.59, "ωB97M-V": -1.43, "spread": "0.34 eV (24%)"}, "vibrations": "estimated", "desorption": {"log10_prefactor_per_second_at_400_C": 17.3, "log10_rate_constant_per_second": {"r²SCAN+rVV10": [3.5, 6.6, 8.5], "rev-vdW-DF2": [5.3, 8.0, 9.7], "optB88-vdW": [3.1, 6.3, 8.3], "HSE06-D3(BJ)": [2.1, 5.5, 7.7], "ωB97M-V": [3.6, 6.7, 8.6], "spread": [3.2, 2.5, 2.0]}}}, "fastest_reaction_by_r²SCAN+rVV10_at_400_C": {"equation": "O–H* + MoO₂Cl₂ → O–MoO₂Cl* + HCl", "sort": "exchange of its Cl with the face's O–H", "lengths_at_its_top_Å": {"O–H, parting": 1.2, "H–Cl, forming": 1.56, "Mo–O, forming": 1.9}, "barrier_eV": {"r²SCAN+rVV10": 0.72, "rev-vdW-DF2": 0.68, "optB88-vdW": 0.68, "HSE06-D3(BJ)": 0.73, "ωB97M-V": 0.8, "spread": "0.12 eV (17%)"}, "top_eV": {"r²SCAN+rVV10": -0.73, "rev-vdW-DF2": -0.57, "optB88-vdW": -0.8, "HSE06-D3(BJ)": -0.86, "ωB97M-V": -0.63, "spread": "0.29 eV (40%)"}, "reaction_energy_with_the_by_product_in_the_gas_eV": {"r²SCAN+rVV10": -0.76, "rev-vdW-DF2": -0.69, "optB88-vdW": -0.87, "HSE06-D3(BJ)": -0.95, "ωB97M-V": -0.8, "spread": "0.26 eV (34%)"}, "desorption_barrier_of_the_by_product_eV": {"r²SCAN+rVV10": 0.27, "rev-vdW-DF2": 0.26, "optB88-vdW": 0.35, "HSE06-D3(BJ)": 0.31, "ωB97M-V": 0.22, "spread": "0.13 eV (48%)"}, "vibrations": "calculated and estimated", "log10_prefactor_per_second_at_400_C": 13.2}, "log10_rate_of_the_fastest_reaction_per_site_per_second": {"r²SCAN+rVV10": [4.2, 4.1, 3.9], "rev-vdW-DF2": [4.2, 3.9, 3.4], "optB88-vdW": [4.2, 4.2, 4.0], "HSE06-D3(BJ)": [4.2, 4.2, 4.1], "ωB97M-V": [4.2, 4.0, 3.6], "spread": [0.0, 0.3, 0.7]}}}, "comparison": {"about": "These are calculated steps on ideal slabs, and no forecast of whether or where a film grows, even where the methods agree. A rule that we built on such steps called 22 of 50 published cases of selective deposition rightly (44%), where always saying “no selectivity” gets 25. What follows comes from the same states as the rates above. The precursor's uptake is how often an empty site gains it for at least a second. Where the bound molecule stays that long, every collision is assumed to count, less any that a calculated saddle before that state turns back. Otherwise it's the collisions times the chance of its likeliest reaction that leaves its central atom there. It has a range where a product can fall back or carry that atom off, or where the whole molecule, if it ignored its neighbours, would fill most sites but leaves within a second, as the further step that uses that state up takes a second or no time. Where r²SCAN+rVV10 has a by-product leave within that second, its calculated exit is the further step, and gives no range. By our own criterion the inhibitor stays where a lone molecule takes the layer's form within 100 s at 100 Pa, and then can't return to the gas within a second. A form that loses an H to a metal, or an acidic one to a bare metallic nitride's N or a metal's adsorbed O (whose hop to the metal is assumed), stays instead unless it's over 0.2 eV uphill in free energy, with that H adsorbed or gone as H₂ at 0.1 Pa, and always where we lack the H's energy. The layer is then taken to be complete, unless heat removes one of its molecules, or takes one over the top of a scission on a metal (other than a β hydrogen's), within a second, which may only thin it, and the precursor then has no rate. Nor has it where a form that wouldn't last crosses such a top, or loses one of two fragments other than H, sooner than it returns to the gas. Otherwise, where no form stays the surface is taken to be clean, though a few molecules may still break there, and where only another form does, whose layer wasn't calculated, the precursor has no rate. A layer is full by our own cut-off on what a further molecule gains, and a missing molecule's site is as it was before the inhibitor came. Further bonds, cross-links and reactions of a molecule's leftover ligands are left out, and only a few sorts of loss were searched. A form that has given off a by-product is assumed not to return, though on a hydroxylated oxide it might, by taking a neighbouring OH's proton.", "the_inhibitor's_fate": {"TiN(100)": {"r²SCAN+rVV10": ["reacts too slowly to stay", "reacts too slowly to stay", "reacts too slowly to stay"], "rev-vdW-DF2": ["reacts too slowly to stay", "doesn't stay", "doesn't stay"], "optB88-vdW": ["reacts too slowly to stay", "reacts too slowly to stay", "doesn't stay"]}, "Al₂O₃": {"r²SCAN+rVV10": ["thins or decomposes", "thins or decomposes", "thins or decomposes"], "rev-vdW-DF2": ["thins or decomposes", "thins or decomposes", "thins or decomposes"], "optB88-vdW": ["thins or decomposes", "thins or decomposes", "thins or decomposes"], "HSE06-D3(BJ)": ["thins or decomposes", "thins or decomposes", "thins or decomposes"], "ωB97M-V": ["thins or decomposes", "thins or decomposes", "thins or decomposes"]}}, "at_400_C": {"the inhibitor": "By r²SCAN+rVV10, on TiN(100) the inhibitor reacts too slowly to stay, and on Al₂O₃ it thins or decomposes. On TiN(100) the inhibitor would react in about 10^3.9 s, so a longer dose or a slightly lower barrier would leave some of it. On Al₂O₃ heat removes a better-held molecule of the layer in about 10^-8 s (C₃H₉OSi* + H* → C₃H₁₀OSi, +1.6 eV). What that leaves can differ from the calculated gap."}}, "run_times": {"about": "Measured hours of all the calculations that this pair draws on, most of which other records share. A card is a GPU.", "programs": ["dft", "dft", "PET-MAD-S 1.6.0", "simple-dftd3 1.7"], "r²SCAN+rVV10": {"core_hours": 571.77}, "rev-vdW-DF2": {"core_hours": 52.29}, "optB88-vdW": {"core_hours": 60.38}, "HSE06-D3(BJ)": {"core_hours": 6.01, "card_hours": 0.16}, "ωB97M-V": {"core_hours": 13.75, "card_hours": 0.27}, "searches, and other runs": {"core_hours": 449.82, "card_hours": 0.21}}}